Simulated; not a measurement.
{"series": "Core levels of the products of the adsorption of compounds of Al on Si(100)-(2×1), with one Cl on each dimer atom", "what_changes": "the ligands", "about": "These values are gathered from the members' own records, and the series may have further members that aren't given here. A pair of members is compared in the methods that have both. The methods disagree on it if two put it in opposite orders, each by more than any stated margin, and it's otherwise too close to tell if one is within that margin. Signs are counted likewise. A percentage is null where the mean size is within the margin. Agreement between methods doesn't show that they're right.", "quantities": [{"quantity": "Al 2p3/2 binding energy from the clean face's vacuum level, in eV", "methods_and_checks": ["Plane-wave PAW DFT in VASP 6.6.1, as the difference of total energies with and without a core hole, corrected on a surface for the hole's periodic images. Each functional takes the same structure, which r²SCAN+rVV10 in our DFT code relaxed, mostly from a learned potential's proposal. Each element's binding energies are tied to one measured line, so the functionals' agreement on their size shows little, and it's their changes between members that test them. The runs have a frozen core, and on our test molecules r²SCAN's 2p shifts of Al, Si, P and S were on average 6 to 7% larger than all-electron PySCF's, by up to 0.6 eV, and some metals' were off by as large a share or more. A small shift whose initial- and final-state parts nearly cancel can be off by a larger one. A member with unlike atoms of an element gives the sort that its note names. Unless the quantity names an element, that atom can be of another element from one member to the next, as the one that binds comes first. Outside metals each face has its own zero, its vacuum level, so a change of binding energy between faces includes that of their potentials, and spectra wouldn't show it as it stands. Members can differ in their site and coverage, and their own records have the known errors."], "members": [{"member": "AlMeCl2", "note": "2p3/2 of Al in AlCl2, bonded to 2 Cl, and to Cl of the surface; its sort is unchecked against measurements", "r²SCAN": 81.09, "HSE06": 81.13, "PBEsol": 80.79}, {"member": "AlHMe2", "note": "2p3/2 of Al in CH4Al, bonded to H and C, and to 2 Cl of the surface; its sort is unchecked against measurements", "r²SCAN": 78.86, "HSE06": 78.85, "PBEsol": 78.7}, {"member": "AlMe2Cl", "note": "2p3/2 of Al in CH3AlCl, bonded to C and Cl, and to Cl of the surface; its sort is unchecked against measurements", "r²SCAN": 80.3, "HSE06": 80.32, "PBEsol": 80.08}, {"member": "AlMe3", "note": "2p3/2 of Al in C2H6Al, bonded to 2 C, and to Cl of the surface; its sort is unchecked against measurements", "r²SCAN": 79.32, "HSE06": 79.33, "PBEsol": 79.18}, {"member": "AlMe2(OiPr)", "note": "2p3/2 of Al in C4H10AlO, bonded to O and C, and to Cl of the surface; its sort is unchecked against measurements", "r²SCAN": 79.58, "HSE06": 79.6, "PBEsol": 79.4}, {"member": "AlEt3", "note": "2p3/2 of Al in C4H10Al, bonded to 2 C, and to Cl of the surface; its sort is unchecked against measurements", "r²SCAN": 78.79, "HSE06": 78.79, "PBEsol": 78.65}, {"member": "Al(NMe2)3", "note": "2p3/2 of Al in C6H18AlN3, bonded to 3 N, and to Cl of the surface; its sort is unchecked against measurements", "r²SCAN": 78.17, "HSE06": 78.1, "PBEsol": 78.05}], "agreement": {"margin": 0.1, "all methods": {"on_each_member's_sign": {"agree": 7, "disagree": 0}, "on_each_pair's_order": {"agree": 20, "disagree": 0, "too_close_to_tell": 1}}, "HSE06 against r²SCAN": {"on_each_member's_sign": {"agree": 7, "disagree": 0}, "on_each_pair's_order": {"agree": 20, "disagree": 0, "too_close_to_tell": 1}, "mean_difference": 0.00143, "mean_absolute_difference_as_percent_of_the_mean_size": 0.0, "mean_absolute_difference_in_changes_between_members_as_percent_of_their_mean_size": 3.3}, "PBEsol against r²SCAN": {"on_each_member's_sign": {"agree": 7, "disagree": 0}, "on_each_pair's_order": {"agree": 20, "disagree": 0, "too_close_to_tell": 1}, "mean_difference": -0.18, "mean_absolute_difference_as_percent_of_the_mean_size": 0.2, "mean_absolute_difference_in_changes_between_members_as_percent_of_their_mean_size": 5.9}}}, {"quantity": "shift of the named atom's line from the free molecule's, in eV", "methods_and_checks": ["Plane-wave PAW DFT in VASP 6.6.1, as the difference of total energies with and without a core hole, corrected on a surface for the hole's periodic images. Each functional takes the same structure, which r²SCAN+rVV10 in our DFT code relaxed, mostly from a learned potential's proposal. Each element's binding energies are tied to one measured line, so the functionals' agreement on their size shows little, and it's their changes between members that test them. The runs have a frozen core, and on our test molecules r²SCAN's 2p shifts of Al, Si, P and S were on average 6 to 7% larger than all-electron PySCF's, by up to 0.6 eV, and some metals' were off by as large a share or more. A small shift whose initial- and final-state parts nearly cancel can be off by a larger one. A member with unlike atoms of an element gives the sort that its note names. Unless the quantity names an element, that atom can be of another element from one member to the next, as the one that binds comes first. Outside metals each face has its own zero, its vacuum level, so a change of binding energy between faces includes that of their potentials, and spectra wouldn't show it as it stands. Members can differ in their site and coverage, and their own records have the known errors."], "members": [{"member": "AlMeCl2", "note": "2p3/2 of Al in AlCl2, bonded to 2 Cl, and to Cl of the surface; counted from free AlMeCl2's Al bonded to C and 2 Cl; its sort is unchecked against measurements", "r²SCAN": -0.45, "HSE06": -0.41, "PBEsol": -0.6}, {"member": "AlHMe2", "note": "2p3/2 of Al in CH4Al, bonded to H and C, and to 2 Cl of the surface; counted from free AlHMe2's Al bonded to H and 2 C; its sort is unchecked against measurements", "r²SCAN": -0.94, "HSE06": -0.91, "PBEsol": -1.08}, {"member": "AlMe2Cl", "note": "2p3/2 of Al in CH3AlCl, bonded to C and Cl, and to Cl of the surface; counted from free AlMe2Cl's Al bonded to 2 C and Cl; its sort is unchecked against measurements", "r²SCAN": -0.16, "HSE06": -0.12, "PBEsol": -0.29}, {"member": "AlMe3", "note": "2p3/2 of Al in C2H6Al, bonded to 2 C, and to Cl of the surface; counted from free AlMe3's Al bonded to 3 C; its sort is unchecked against measurements", "r²SCAN": -0.02, "HSE06": 0.03, "PBEsol": -0.14}, {"member": "AlMe2(OiPr)", "note": "2p3/2 of Al in C4H10AlO, bonded to O and C, and to Cl of the surface; counted from free AlMe2(OiPr)'s Al bonded to O and 2 C; its sort is unchecked against measurements", "r²SCAN": 0.14, "HSE06": 0.17, "PBEsol": 0.03}, {"member": "AlEt3", "note": "2p3/2 of Al in C4H10Al, bonded to 2 C, and to Cl of the surface; counted from free AlEt3's Al bonded to 3 C; its sort is unchecked against measurements", "r²SCAN": -0.12, "HSE06": -0.08, "PBEsol": -0.22}, {"member": "Al(NMe2)3", "note": "2p3/2 of Al in C6H18AlN3, bonded to 3 N, and to Cl of the surface; counted from free Al(NMe2)3's Al bonded to 3 N; its sort is unchecked against measurements", "r²SCAN": -0.5, "HSE06": -0.58, "PBEsol": -0.51}], "agreement": {"margin": 0.1, "all methods": {"on_each_member's_sign": {"agree": 4, "disagree": 0, "too_close_to_tell": 3}, "on_each_pair's_order": {"agree": 18, "disagree": 0, "too_close_to_tell": 3}}, "HSE06 against r²SCAN": {"on_each_member's_sign": {"agree": 5, "disagree": 0, "too_close_to_tell": 2}, "on_each_pair's_order": {"agree": 18, "disagree": 0, "too_close_to_tell": 3}, "mean_difference": 0.0214, "mean_absolute_difference_as_percent_of_the_mean_size": 13.3, "mean_absolute_difference_in_changes_between_members_as_percent_of_their_mean_size": 9.3}, "PBEsol against r²SCAN": {"on_each_member's_sign": {"agree": 5, "disagree": 0, "too_close_to_tell": 2}, "on_each_pair's_order": {"agree": 18, "disagree": 0, "too_close_to_tell": 3}, "mean_difference": -0.109, "mean_absolute_difference_as_percent_of_the_mean_size": 32.6, "mean_absolute_difference_in_changes_between_members_as_percent_of_their_mean_size": 11.5}}}, {"quantity": "C 1s binding energy from the clean face's vacuum level, in eV", "methods_and_checks": ["Plane-wave PAW DFT in VASP 6.6.1, as the difference of total energies with and without a core hole, corrected on a surface for the hole's periodic images. Each functional takes the same structure, which r²SCAN+rVV10 in our DFT code relaxed, mostly from a learned potential's proposal. Each element's binding energies are tied to one measured line, so the functionals' agreement on their size shows little, and it's their changes between members that test them. The runs have a frozen core, and on our test molecules r²SCAN's 2p shifts of Al, Si, P and S were on average 6 to 7% larger than all-electron PySCF's, by up to 0.6 eV, and some metals' were off by as large a share or more. A small shift whose initial- and final-state parts nearly cancel can be off by a larger one. A member with unlike atoms of an element gives the sort that its note names. Unless the quantity names an element, that atom can be of another element from one member to the next, as the one that binds comes first. Outside metals each face has its own zero, its vacuum level, so a change of binding energy between faces includes that of their potentials, and spectra wouldn't show it as it stands. Members can differ in their site and coverage, and their own records have the known errors."], "members": [{"member": "AlMeCl2", "note": "1s of C in CH3, bonded to 3 H, and to Si of the surface; its sort is unchecked against measurements", "r²SCAN": 289.64, "HSE06": 289.7, "PBEsol": 289.59}, {"member": "AlHMe2", "note": "1s of C in CH3, bonded to 3 H, and to Si of the surface; its sort is unchecked against measurements", "r²SCAN": 289.02, "HSE06": 289.07, "PBEsol": 289.0}, {"member": "AlMe2Cl", "note": "1s of C in CH3, bonded to 3 H, and to Si of the surface; its sort is unchecked against measurements", "r²SCAN": 289.44, "HSE06": 289.5, "PBEsol": 289.4}, {"member": "AlMe3", "note": "1s of C in CH3, bonded to 3 H, and to Si of the surface; its sort is unchecked against measurements", "r²SCAN": 289.4, "HSE06": 289.46, "PBEsol": 289.36}, {"member": "AlMe2(OiPr)", "note": "1s of C in CH3, bonded to 3 H, and to Si of the surface; its sort is unchecked against measurements", "r²SCAN": 289.33, "HSE06": 289.39, "PBEsol": 289.29}, {"member": "AlEt3", "note": "1s of C in C2H5, bonded to 2 H and C, and to Si of the surface; its sort is unchecked against measurements", "r²SCAN": 288.97, "HSE06": 289.03, "PBEsol": 289.0}, {"member": "Al(NMe2)3", "note": "1s of C in C6H18AlN3, bonded to 3 H and N; the mean of 4 at 289.94 and 2 at 290.51 in r²SCAN; its sort is unchecked against measurements", "r²SCAN": 290.13, "HSE06": 290.13, "PBEsol": 290.15}], "agreement": {"margin": 0.1, "all methods": {"on_each_member's_sign": {"agree": 7, "disagree": 0}, "on_each_pair's_order": {"agree": 18, "disagree": 0, "too_close_to_tell": 3}}, "HSE06 against r²SCAN": {"on_each_member's_sign": {"agree": 7, "disagree": 0}, "on_each_pair's_order": {"agree": 18, "disagree": 0, "too_close_to_tell": 3}, "mean_difference": 0.05, "mean_absolute_difference_as_percent_of_the_mean_size": 0.0, "mean_absolute_difference_in_changes_between_members_as_percent_of_their_mean_size": 4.1}, "PBEsol against r²SCAN": {"on_each_member's_sign": {"agree": 7, "disagree": 0}, "on_each_pair's_order": {"agree": 18, "disagree": 0, "too_close_to_tell": 3}, "mean_difference": -0.02, "mean_absolute_difference_as_percent_of_the_mean_size": 0.0, "mean_absolute_difference_in_changes_between_members_as_percent_of_their_mean_size": 7.9}}}, {"quantity": "Cl 2p3/2 binding energy from the clean face's vacuum level, in eV", "methods_and_checks": ["Plane-wave PAW DFT in VASP 6.6.1, as the difference of total energies with and without a core hole, corrected on a surface for the hole's periodic images. Each functional takes the same structure, which r²SCAN+rVV10 in our DFT code relaxed, mostly from a learned potential's proposal. Each element's binding energies are tied to one measured line, so the functionals' agreement on their size shows little, and it's their changes between members that test them. The runs have a frozen core, and on our test molecules r²SCAN's 2p shifts of Al, Si, P and S were on average 6 to 7% larger than all-electron PySCF's, by up to 0.6 eV, and some metals' were off by as large a share or more. A small shift whose initial- and final-state parts nearly cancel can be off by a larger one. A member with unlike atoms of an element gives the sort that its note names. Unless the quantity names an element, that atom can be of another element from one member to the next, as the one that binds comes first. Outside metals each face has its own zero, its vacuum level, so a change of binding energy between faces includes that of their potentials, and spectra wouldn't show it as it stands. Members can differ in their site and coverage, and their own records have the known errors."], "members": [{"member": "AlMeCl2", "note": "2p3/2 of Cl in AlCl2, bonded to Al; its sort is unchecked against measurements", "r²SCAN": 204.94, "HSE06": 204.96, "PBEsol": 204.91}, {"member": "AlMe2Cl", "note": "2p3/2 of Cl in CH3AlCl, bonded to Al; its sort is unchecked against measurements", "r²SCAN": 204.71, "HSE06": 204.72, "PBEsol": 204.68}], "agreement": {"margin": 0.1, "all methods": {"on_each_member's_sign": {"agree": 2, "disagree": 0}, "on_each_pair's_order": {"agree": 1, "disagree": 0}}, "HSE06 against r²SCAN": {"on_each_member's_sign": {"agree": 2, "disagree": 0}, "on_each_pair's_order": {"agree": 1, "disagree": 0}, "mean_difference": 0.015, "mean_absolute_difference_as_percent_of_the_mean_size": 0.0, "mean_absolute_difference_in_changes_between_members_as_percent_of_their_mean_size": 4.3}, "PBEsol against r²SCAN": {"on_each_member's_sign": {"agree": 2, "disagree": 0}, "on_each_pair's_order": {"agree": 1, "disagree": 0}, "mean_difference": -0.03, "mean_absolute_difference_as_percent_of_the_mean_size": 0.0, "mean_absolute_difference_in_changes_between_members_as_percent_of_their_mean_size": 0.0}}}, {"quantity": "shift from the substrate's own line, of a surface atom that the species has changed, in eV", "methods_and_checks": ["Plane-wave PAW DFT in VASP 6.6.1, as the difference of total energies with and without a core hole, corrected on a surface for the hole's periodic images. Each functional takes the same structure, which r²SCAN+rVV10 in our DFT code relaxed, mostly from a learned potential's proposal. Each element's binding energies are tied to one measured line, so the functionals' agreement on their size shows little, and it's their changes between members that test them. The runs have a frozen core, and on our test molecules r²SCAN's 2p shifts of Al, Si, P and S were on average 6 to 7% larger than all-electron PySCF's, by up to 0.6 eV, and some metals' were off by as large a share or more. A small shift whose initial- and final-state parts nearly cancel can be off by a larger one. A member with unlike atoms of an element gives the sort that its note names. Unless the quantity names an element, that atom can be of another element from one member to the next, as the one that binds comes first. Outside metals each face has its own zero, its vacuum level, so a change of binding energy between faces includes that of their potentials, and spectra wouldn't show it as it stands. Members can differ in their site and coverage, and their own records have the known errors."], "members": [{"member": "AlMeCl2", "note": "2p3/2 of surface Si bonded to 3 Si, and to C of the species; its sort is unchecked against measurements", "r²SCAN": 0.29, "HSE06": 0.28, "PBEsol": 0.25}, {"member": "AlHMe2", "note": "2p3/2 of surface Si bonded to 3 Si, and to C of the species; its sort is unchecked against measurements", "r²SCAN": 0.29, "HSE06": 0.29, "PBEsol": 0.25}, {"member": "AlMe2Cl", "note": "2p3/2 of surface Si bonded to 3 Si, and to C of the species; its sort is unchecked against measurements", "r²SCAN": 0.22, "HSE06": 0.21, "PBEsol": 0.18}, {"member": "AlMe3", "note": "2p3/2 of surface Si bonded to 3 Si, and to C of the species; its sort is unchecked against measurements", "r²SCAN": 0.21, "HSE06": 0.2, "PBEsol": 0.17}, {"member": "AlMe2(OiPr)", "note": "2p3/2 of surface Si bonded to 3 Si, and to C of the species; its sort is unchecked against measurements", "r²SCAN": 0.19, "HSE06": 0.19, "PBEsol": 0.16}, {"member": "AlEt3", "note": "2p3/2 of surface Si bonded to 3 Si, and to C of the species; its sort is unchecked against measurements", "r²SCAN": -0.02, "HSE06": -0.02, "PBEsol": -0.04}, {"member": "Al(NMe2)3", "note": "2p3/2 of surface Si bonded to 3 Si, and to N of the species; its own record has a doubt; its sort is unchecked against measurements. Its energy was slow to settle, probably as electrons drifted into a level that the hole pulls down, so every functional's value may include some or all of that transfer.", "HSE06": 0.99, "PBEsol": 0.82}]}]}